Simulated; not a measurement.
{"formula": "LiMg(SO4)F", "space_group": "P-1", "property": "relaxed structure and formation energy", "method": {"name": "r²SCAN", "program": "dft", "known_error": "On oxides and halides in our tests, it missed measured formation enthalpies by 0.07 eV per atom and volumes by 1% on average. Its competing phases and elements may have used any of our builds. Put on one zero, their energies agreed within 0.13 meV per atom in nine of ten, but about one magnetic run in fifty ended in another state."}, "notes": ["The hull is built from a list of measured and predicted phases of these elements, in the same method. Most of those were relaxed by a learned potential and then loosely by DFT, which in a few left the potential's cell as it was.", "A label such as Mg1 counts that element's sites, in the structure's order.", "The gap in r²SCAN is typically 20 to 30% too narrow, by our tests."], "values": {"formation_energy_eV_per_atom": -2.41, "energy_above_hull_meV_per_atom": 2, "cohesive_energy_eV_per_atom": 4.72, "band_gap_eV": 7.03, "gap_is_direct": false, "least_direct_gap_eV": 7.06, "density_g_per_cm3": 2.78, "volume_Å3_per_atom": 10.94, "magnetic_order": "none", "dimensions_of_bonding": 3, "is_polar": false, "nearest_neighbours_Å": {"S–O": 1.47, "Li–F": 1.84, "Mg–F": 1.93}, "neighbours": {"Li": "1 F at 1.84 Å and 4 O (3 at 2.03 to 2.10 and 1 at 2.42 Å)", "Mg1 and Mg2": "2 F at 1.93 to 1.94 Å and 4 O at 2.05 to 2.12 Å [MgF₂O₄ octahedron, angles 83 to 97°]", "S": "4 O (1 at 1.47 and 3 at 1.48 Å)", "O1, O2 and O3": "1 S at 1.48 Å, 1 Li at 2.03 to 2.10 Å and 1 Mg at 2.08 to 2.12 Å", "O4": "1 S at 1.47 Å, 1 Mg at 2.05 Å and 1 Li at 2.42 Å", "F": "1 Li at 1.84 Å and 2 Mg at 1.93 and 1.94 Å"}, "shortest_distances_of_other_pairs_Å": {"Li–Mg": 2.9, "Mg–Mg": 3.56, "Li–Li": 3.78}, "lowest_mixture_of_other_formulas": [{"formula": "Li2Mg2(SO4)3", "space_group": "Pbcn", "share_of_atoms": 0.594, "formation_energy_eV_per_atom": -2.098, "structure_is_from": "the Materials Project"}, {"formula": "Li2SO4", "space_group": "P2_1/c", "share_of_atoms": 0.219, "formation_energy_eV_per_atom": -2.043, "structure_is_from": "the Materials Project"}, {"formula": "MgF2", "space_group": "P4_2/mnm", "share_of_atoms": 0.188, "formation_energy_eV_per_atom": -3.835, "structure_is_from": "the Materials Project"}], "energy_above_that_mixture_meV_per_atom": 2}, "structure": {"cell": {"a": 5.154, "b": 5.394, "c": 7.111, "alpha": 106.81, "beta": 107.69, "gamma": 97.52}, "sites": [["Li", "2i", 0.2632, 0.6335, 0.2786], ["Mg", "1a", 0, 0, 0], ["Mg", "1b", 0, 0, 0.5], ["S", "2i", 0.3285, 0.635, 0.749], ["O", "2i", 0.114, 0.6542, 0.8489], ["O", "2i", 0.2697, 0.7658, 0.5891], ["O", "2i", 0.3215, 0.3514, 0.6455], ["O", "2i", 0.3889, 0.2435, 0.0918], ["F", "2i", 0.1088, 0.9165, 0.2555]], "relaxed_in": "r²SCAN", "before_relaxation": {"source": "a calculated one from the Alexandria database", "space_group": "P-1", "cell": {"a": 5.233, "b": 5.466, "c": 7.247, "alpha": 107.34, "beta": 107.65, "gamma": 96.58}, "sites": [["Li", "2i", 0.2577, 0.6209, 0.2755], ["Mg", "1a", 0, 0, 0], ["Mg", "1b", 0, 0, 0.5], ["S", "2i", 0.3304, 0.6325, 0.7435], ["O", "2i", 0.1272, 0.662, 0.8507], ["O", "2i", 0.2673, 0.7605, 0.5848], ["O", "2i", 0.3184, 0.3484, 0.6415], ["O", "2i", 0.3847, 0.2534, 0.1073], ["F", "2i", 0.0999, 0.9088, 0.2511]]}}, "notes_on_the_results": {"notes": ["DFT reaches this structure both by itself and after a learned potential has taken the relaxation's first steps. No distortion of lower symmetry was looked for, except any that an order of spins or orbitals brings, so the crystal may be unstable against one.", "Through its 4 O and 1 F, Li shares edges with 2 Mg and 1 S, and corners with 2 Mg and 2 S. Through its 4 O and 2 F, each Mg shares edges with 2 Li, and corners with 2 Li, 2 Mg (Mg–F–Mg 134°) and 4 S. Through its 4 O, S shares an edge with 1 Li, and corners with 2 Li and 4 Mg.", "The formation energy is relative to bcc Li, hcp Mg, orthorhombic S₈, O₂ molecules and F₂ molecules.", "Another structure of this formula, one from the Materials Project in space group P1, lies 1 meV per atom above the crystal, which counts as a tie, and has nearly the same volume.", "No moments survive from a start with parallel spins.", "The band gap is indirect, from a point near k = (0.3, 0.16, −0.15) to Γ. The least direct gap lies at Γ. Here k is in the reciprocal axes of the conventional cell."]}, "run_times": {"relaxation_and_ground_state": ["The learned potential PET-MAD, first guess at the structure, which DFT may not use (16 atoms): 18 s on 4 vCPUs (AMD EPYC).", "r²SCAN single point, 3 runs (16 atoms): from 5 s (60 k-points, spin-polarised) to 12 s (245 k-points) on 16 vCPUs, summing to 23 s.", "r²SCAN relaxation, 2 runs (16 atoms): 5 s (60 k-points, 6 steps) and 7 s (45 k-points, 7 steps) on 16 vCPUs (AMD EPYC).", "r²SCAN single point with band energies (16 atoms, 60 k-points, bands at 203 k-points): 8 s on 16 vCPUs (AMD EPYC).", "r²SCAN single point with band energies (16 atoms, 60 k-points, bands at 22 k-points): 24 s on 4 vCPUs (Intel Xeon).", "Together these used 14 vCPU-minutes."]}}